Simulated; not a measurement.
{"material": "amorphous Si₂₄S₅₃Se₁₃Te₁₀", "family": "infrared chalcogenide glasses", "design": {"base": "S", "second": "Si", "second_percent": 24, "third": "Se", "third_percent": 13, "fourth": "Te", "fourth_percent": 10}, "nominal_atomic_percent": {"S": 53.0, "Se": 13.0, "Si": 24.0, "Te": 10.0}, "method": "One cell of this glass, which learned potentials quenched from the melt and DFT then relaxed. One cell's values scatter about the glass's. The melts were cooled under a load, which was chosen to bring six trial glasses near their measured densities. So fast a quench leaves more disorder than a real glass has, and the composition may really crystallise or unmix. VASP then calculated the cells in r²SCAN+rVV10 at one k-point, without spin. A cell counts as relaxed if no force is over 0.15 eV/Å. A learned potential proposes how the ions follow a strain or a field, and directions in which it slides are pinned. That can leave one cell's modulus a fifth too high. The moduli are Voigt's averages, an upper bound. Neighbours are counted within 0.4 Å of the sum of their covalent radii but not across four-membered rings, and their means are over the atoms. The mean bond length averages each kind of bond's median. The formation energy is from the elements' crystals and molecules, whose runs had their own cutoff and k-meshes, with no correction. The electrons' responses are plain r²SCAN's. The spectrum is of independent electrons on a finer mesh, with the empty bands raised by HSE06's shift. Tauc's line is fitted where α is 100,000 to 400,000 per cm. The index is at 1550 nm, from that spectrum alone. The index leaves out the defects' absorption, below the Tauc gap or under 0.25 eV in r²SCAN. A nearly gapless cell's index can be a fifth from the others'.", "check_against_measurements": {"summary": "Against measurements on chalcogenide films and glasses, this method's mean error, and its root-mean-square error in a change, were: density 3% low and 4% (32 cases, and 1 with no value); Young's modulus 14% low and 20% (32 cases); index 7% high and 11% (18 cases); dielectric constant κ 4% high and 24% (8 cases, and 2 with no value); Tauc gap 22% low and 29% (27 cases). Over amorphous materials of all sorts, they were 1% high and 2% for 50 bond lengths, and 1% high and 13% for 53 coordination numbers. Between like materials the Tauc gap did no better than predicting no change. There were too few cases to judge dielectric constant κ. No formation energy or thermal conductivity was compared.", "properties": {"density": {"bar": "met", "least_change_taken_as_resolved": "10%"}, "Young's modulus": {"bar": "missed, with an error in a change of 20%, against a bar of 13% and 44% for predicting no change", "least_change_taken_as_resolved": "22%"}, "refractive index": {"bar": "missed, with an error in a change of 11%, against a bar of 3.5% and 22% for predicting no change", "least_change_taken_as_resolved": "13%"}, "mean bond length": {"bar": "missed, with an error in a change of 2.7% among films, against a bar of 2% and 22% for predicting no change", "least_change_taken_as_resolved": "4%"}, "mean coordination number": {"bar": "missed, with an error in a change of 13% (15% among films), against a bar of 10% and 69% for predicting no change", "least_change_taken_as_resolved": "17%"}}, "failed": {"Tauc gap, between like materials": "an error in a change of 29%, against a bar of 9% and 24% for predicting no change"}}, "atoms_in_the_cell": {"S": 53, "Se": 13, "Si": 24, "Te": 10}, "density_g_per_cm3": 2.568, "youngs_modulus_gpa": 11.828, "mean_coordination": 2.5, "mean_bond_length_angstrom": 2.224, "formation_energy_ev_per_atom": -0.409, "static_dielectric_constant": 6.204, "refractive_index": 2.126, "tauc_gap_ev": 1.36, "bulk_modulus_gpa": 8.579, "shear_modulus_gpa": 4.656, "electronic_dielectric_constant": 4.44, "hse06_gap_between_levels_at_gamma_ev": 1.377, "failures": [], "structure_from_the_learned_potential": {"cubic_cell_side_angstrom": 14.45, "positions_angstrom": {"S": [[10.794, 12.574, 3.463], [0.7, 8.045, 11.849], [5.452, 13.029, 11.054], [3.009, 7.245, 9.674], [1.119, 13.485, 10.572], [8.573, 14.183, 8.381], [7.025, 6.133, 3.771], [3.081, 9.698, 7.14], [12.263, 3.931, 8.21], [0.574, 1.203, 7.838], [8.842, 8.951, 8.192], [13.62, 1.758, 10.975], [7.447, 9.413, 2.158], [3.742, 12.711, 8.146], [12.676, 9.22, 5.008], [8.832, 4.39, 1.195], [11.519, 7.606, 4.385], [4.97, 11.734, 4.889], [8.135, 8.737, 6.299], [9.399, 0.967, 1.8], [3.992, 4.149, 4.207], [9.457, 6.622, 12.799], [5.811, 4.693, 6.837], [1.832, 12.514, 5.167], [5.804, 9.986, 9.307], [2.539, 10.638, 10.582], [4.039, 8.648, 12.9], [8.873, 4.893, 9.283], [10.846, 8.472, 7.809], [9.237, 10.219, 5.304], [0.102, 12.181, 13.46], [6.961, 12.976, 2.414], [3.216, 12.061, 1.85], [0.669, 4.712, 10.575], [12.057, 13.96, 0.492], [11.843, 5.31, 11.116], [3.968, 1.659, 6.826], [3.76, 0.521, 3.706], [13.955, 7.006, 8.635], [2.254, 4.363, 7.365], [7.83, 3.69, 12.602], [10.366, 4.792, 3.977], [7.317, 2.917, 4.111], [6.295, 6.429, 14.306], [2.734, 2.072, 10.133], [7.38, 12.526, 7.955], [11.513, 9.373, 13.237], [9.264, 11.983, 0.377], [5.992, 11.205, 14.01], [10.147, 2.18, 10.527], [4.265, 0.882, 1.715], [7.516, 1.414, 7.919], [3.13, 13.923, 13.31]], "Se": [[6.095, 6.351, 10.923], [0.091, 1.489, 13.02], [3.14, 5.119, 13.038], [11.862, 12.02, 7.012], [6.516, 2.067, 9.802], [7.276, 0.214, 13.547], [0.776, 0.287, 1.579], [12.5, 1.222, 3.651], [13.696, 11.295, 2.411], [11.077, 4.631, 1.868], [12.814, 11.17, 10.515], [2.511, 6.01, 0.723], [8.497, 11.641, 11.343]], "Si": [[2.374, 2.33, 8.052], [3.828, 10.711, 8.884], [10.784, 4.059, 9.758], [2.666, 8.636, 11.279], [8.37, 4.551, 3.228], [11.149, 14.358, 2.364], [0.989, 6.771, 10.162], [13.919, 12.973, 0.875], [2.843, 13.968, 0.954], [11.178, 9.995, 6.284], [8.287, 3.258, 10.555], [7.487, 5.802, 12.651], [3.479, 12.833, 3.822], [13.311, 5.2, 9.576], [1.088, 13.893, 12.651], [6.77, 11.828, 9.888], [8.273, 13.805, 0.957], [0.861, 1.042, 9.938], [3.98, 3.734, 6.297], [7.395, 11.237, 1.22], [6.85, 12.604, 12.64], [3.392, 11.649, 6.323], [4.805, 6.659, 12.782], [6.039, 4.517, 4.719]], "Te": [[13.698, 5.787, 3.02], [10.247, 8.455, 2.23], [13.889, 10.921, 8.275], [9.578, 13.454, 5.38], [0.429, 9.353, 1.237], [9.236, 8.808, 13.885], [11.485, 8.985, 10.82], [10.929, 1.435, 5.649], [0.811, 4.189, 1.387], [12.821, 7.494, 0.907]]}}, "structure_relaxed_by_dft": {"cubic_cell_side_angstrom": 14.461, "positions_angstrom": {"S": [[10.716, 12.545, 3.407], [0.696, 8.091, 11.821], [5.448, 13.18, 11.0], [3.021, 7.341, 9.646], [1.074, 13.51, 10.621], [8.606, 14.188, 8.286], [7.096, 6.081, 3.81], [3.053, 9.804, 7.19], [12.299, 3.958, 8.19], [0.592, 1.243, 7.928], [8.831, 8.915, 8.255], [13.671, 1.83, 11.077], [7.412, 9.488, 1.985], [3.728, 12.8, 8.21], [12.793, 9.122, 5.226], [8.732, 4.404, 1.123], [11.712, 7.514, 4.511], [4.99, 11.827, 4.966], [8.232, 8.606, 6.344], [9.455, 1.001, 1.747], [4.056, 4.084, 4.26], [9.447, 6.576, 12.795], [5.92, 4.593, 6.86], [1.851, 12.631, 5.207], [5.788, 10.071, 9.333], [2.54, 10.711, 10.643], [4.065, 8.676, 12.882], [8.896, 4.914, 9.258], [10.859, 8.507, 7.995], [9.319, 10.094, 5.35], [0.111, 12.083, 13.506], [6.959, 13.042, 2.364], [3.269, 12.043, 1.916], [0.681, 4.771, 10.527], [12.069, 13.877, 0.496], [11.857, 5.392, 11.058], [4.003, 1.611, 6.911], [3.74, 0.563, 3.699], [13.979, 7.077, 8.602], [2.358, 4.351, 7.432], [7.724, 3.667, 12.511], [10.459, 4.669, 3.776], [7.378, 2.856, 4.091], [6.298, 6.406, 14.256], [2.765, 2.08, 10.223], [7.369, 12.56, 7.929], [11.441, 9.4, 13.429], [9.208, 12.078, 0.257], [5.901, 11.363, 13.941], [10.189, 2.224, 10.522], [4.214, 0.901, 1.703], [7.574, 1.417, 7.813], [3.1, 13.853, 13.346]], "Se": [[6.102, 6.403, 10.869], [0.081, 1.442, 13.118], [3.124, 5.179, 12.921], [11.936, 12.02, 7.024], [6.57, 2.07, 9.695], [7.28, 0.326, 13.529], [0.754, 0.176, 1.595], [12.531, 1.122, 3.695], [13.681, 11.167, 2.427], [10.967, 4.422, 1.615], [12.593, 11.323, 10.606], [2.366, 6.197, 0.488], [8.464, 11.741, 11.355]], "Si": [[2.421, 2.322, 8.135], [3.81, 10.8, 8.934], [10.818, 4.1, 9.733], [2.664, 8.687, 11.278], [8.399, 4.5, 3.202], [11.152, 14.334, 2.362], [1.001, 6.83, 10.124], [13.905, 12.865, 0.897], [2.845, 13.921, 0.982], [11.232, 9.962, 6.415], [8.318, 3.264, 10.497], [7.494, 5.797, 12.587], [3.504, 12.883, 3.859], [13.328, 5.267, 9.528], [1.048, 13.841, 12.711], [6.755, 11.922, 9.889], [8.274, 13.883, 0.926], [0.884, 1.08, 10.031], [4.057, 3.679, 6.354], [7.34, 11.327, 1.108], [6.809, 12.743, 12.614], [3.389, 11.75, 6.376], [4.823, 6.69, 12.731], [6.109, 4.444, 4.739]], "Te": [[13.803, 5.668, 2.931], [10.454, 8.287, 2.436], [13.861, 10.974, 8.483], [9.58, 13.391, 5.376], [0.349, 9.196, 1.287], [9.157, 8.708, 14.087], [11.39, 9.078, 11.016], [10.856, 1.427, 5.58], [0.823, 4.226, 1.153], [12.672, 7.319, 0.883]]}}, "run_times": ["melt and quench on a learned NEP in LAMMPS, and an anneal on PET-MAD-S 1.6, 6 runs (100 atoms): 736 to 1,701 s each on 4 vCPUs (AMD EPYC, Intel Xeon).", "r²SCAN+rVV10 relaxation in VASP, 6 runs (100 atoms): 482 to 2,722 s each on 16 vCPUs (AMD EPYC, Intel Xeon).", "r²SCAN response to a field in VASP, 3 runs (100 atoms): 1,553 to 2,717 s each on 16 vCPUs (AMD EPYC).", "r²SCAN+rVV10 force constants in VASP, 3 runs (100 atoms): 514 to 1,207 s each on 16 vCPUs (AMD EPYC, Intel Xeon).", "r²SCAN+rVV10 elastic constants in VASP, 5 runs (100 atoms): 809 to 6,068 s each on 16 vCPUs (AMD EPYC, Intel Xeon).", "HSE06 levels in VASP, 4 runs (100 atoms): 176 to 1,675 s each on 16 vCPUs (AMD EPYC).", "r²SCAN optical spectrum in VASP, 4 runs (100 atoms): 550 to 1,157 s each on 16 vCPUs (AMD EPYC, Intel Xeon).", "r²SCAN+rVV10 elastic constants in VASP, with no result: 1,926 s on 16 vCPUs (AMD EPYC).", "r²SCAN response to a field in VASP, with no result: 119 s on 16 vCPUs (Intel Xeon)."]}